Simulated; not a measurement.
{"formula": "Mg2In", "space_group": "P-62m", "property": "Bader charges", "method": {"name": "r²SCAN, with Bader's analysis of the density", "program": "our DFT code", "known_error": "In our tests on over 100 crystals, our DFT code's and VASP's mean charges of an element differed by 0.01 e in the median, and by about 0.3 e at most, in perchlorates, where our DFT code's match a calculation with all the electrons."}, "notes": ["Sites are numbered by element in the order of the structure's list, and are given only where an element's atoms differ by 0.05 e or more.", "A Bader charge is not an oxidation state: in a salt it's usually smaller, and in an alloy it also counts how the atoms share the space.", "Our own script averages the atoms' charges, and gives any maximum of the density on a bond between two like atoms of a non-metal or metalloid to those atoms.", "Electrons between the atoms, as in an electride, count as an atom's unless the density has a maximum there."], "values": {"mean_charges_e": {"Mg": 1.37, "In": -2.74}, "charges_of_unlike_sites_e": {"In1": -2.92, "In2": -2.66}, "mean_basin_volumes_Å3": {"Mg": 9.0, "In": 50.0}}, "structure": {"cell": {"a": 8.309, "c": 3.406}, "sites": [["Mg", "3f", 0.3693, 0, 0], ["Mg", "3g", 0.7076, 0, 0.5], ["In", "1a", 0, 0, 0], ["In", "2d", "1/3", "2/3", 0.5]], "relaxed_in": "r²SCAN", "starting_structure": "a calculated one from the Materials Project"}, "ground_state": {"method": "r²SCAN", "program": "our DFT code", "energy_above_hull_meV_per_atom": 0, "magnetic_order": "none"}, "run_times": {"this_property": ["Our DFT code, r²SCAN single point with Bader charges (9 atoms, 540 k-points): 39 s on 4 vCPUs (AMD EPYC)."]}}